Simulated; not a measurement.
{"formula": "NaPuWO4(SeO4)", "space_group": "I-4", "property": "magnetic ground state among collinear orders", "method": {"name": "r²SCAN+U (U = 1 eV on Pu and 3 eV on W)", "program": "dft", "known_error": "Our tests don't give its error for the magnetic order of a compound of Np or Pu, and it can choose the wrong order, or give one to a crystal that really has none."}, "notes": ["The moments are spins alone, and a site's is that within a sphere whose radius is about 0.4 of its atom's shortest bond.", "The values with spin–orbit coupling rest on a further run, with no atom moved and the spins started along c. All the others leave it out. A small change in an actinide's spin doesn't show that the coupling matters little.", "The moments on plutonium are the spins alone, without the orbital moment, which opposes the spin and is usually as large or larger. The real moments on plutonium, and their order, may be quite different, or they may vanish. With five 5f electrons plutonium's real moment is about 1 μB at most, and with six it is zero, so a larger spin here doesn't mean a larger real moment.", "With spin–orbit coupling a gap in r²SCAN+U is usually too narrow, so it needn't be nearer the real one than the gap without."], "caution": "Some of these results are doubtful; see the notes after them.", "values": {"magnetic_order": "ferromagnetic", "kind_of_order_is_decided_in_this_method": false, "net_moment_μB_per_formula_unit": 5.0, "magnetisation_T": 0.37, "site_moments_μB": {"Pu": 4.47}, "with_spin_orbit": {"sizes_of_spin_moments_μB": {"Pu": 4.29}, "net_spin_moment_μB_per_formula_unit": 4.84}, "without_it_on_the_same_k_points": {"sizes_of_spin_moments_μB": {"Pu": 4.47}, "net_spin_moment_μB_per_formula_unit": 5.0}, "list_of_orders": [{"order": "parallel spins", "energy_meV_per_magnetic_atom": 0}, {"order": "spins opposed in none of the Pu–Pu pairs at 5.24 Å and all at 6.86 Å", "energy_meV_per_magnetic_atom": 0.1}, {"order": "spins opposed in all of the Pu–Pu pairs at 5.24 Å and half at 6.86 Å", "energy_meV_per_magnetic_atom": 0.2}, {"order": "spins opposed in half of the Pu–Pu pairs at 5.24 Å and half at 6.86 Å", "energy_meV_per_magnetic_atom": 0.4}]}, "structure": {"cell": {"a": 5.244, "c": 11.551}, "sites": [["Na", "2a", 0, 0, 0], ["Pu", "2c", 0, 0.5, 0.25], ["W", "2b", 0, 0, 0.5], ["Se", "2d", 0, 0.5, 0.75], ["O", "8g", 0.1316, 0.2523, 0.4148], ["O", "8g", 0.1437, 0.7198, 0.8291]], "relaxed_in": "r²SCAN+U (U = 1 eV on Pu and 3 eV on W)", "starting_structure": "a calculated one from the Open Quantum Materials Database"}, "ground_state": {"method": "r²SCAN+U", "program": "dft", "energy_above_hull_meV_per_atom": 55}, "notes_on_the_results": {"notes": ["By their coarse meshes of k-points, the list's energies can be several meV off.", "The lowest orders that were compared lie within 1 meV per magnetic atom of each other, so in this method the crystal would order only below about 10 K, if at all, unless other pairs of spins couple more strongly.", "The magnetic order is undecided, since the lowest states are too close to rank with confidence. One of them has opposed spins and no net moment, and the values are for another.", "This is the lowest state found from six collinear starts. The list's distances and energies, per Pu, are from rougher runs with fewer k-points, on the structure relaxed from parallel spins. With the full k-points, and relaxed only where that promised a gain, the best other state lies 0.1 meV per Pu higher. The gap depends on the order: in r²SCAN+U and on the same k-points, another state, with opposed spins and no net moment, has a gap that is 0.05 eV wider. In the rougher runs, an opposed order at +0.4 meV per Pu has a gap in r²SCAN+U that is 0.20 eV wider than parallel spins'.", "An order of the f orbitals strains the crystal by up to 0.2%, which is averaged out in the structure that is given.", "The electrons with a U may settle in several states, and this is the lowest that a search found in this cell. The orbitals with a U have less symmetry than the starting structure, and the atoms were free to follow. A run that starts from free atoms' orbitals, with high parallel spins, ends instead in a metal. That lies 35 meV per atom above the lowest state that a search of the orbitals finds, with both on a starting guess that a learned potential had relaxed and DFT hadn't."]}}